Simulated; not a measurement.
{"step": "SiH2I2* → SiHI2* + H*", "covered_by": "O*, 16 in the cell, or 12.9 a nm²", "face": "tetragonal WSi₂(112)", "about": "Part of a network of reactions for the thermal atomic layer deposition of WSi2 on itself. The slab was cut from the crystal at rev-vdW-DF2's lattice (a = 3.226, c = 7.858 Å), and is 8.4 Å thick, with its lowest 57% of atoms held and Si outermost. In rev-vdW-DF2 it had the lowest surface energy of 19 endings of 9 low-index faces that aren't polar, each in its smallest cell, at chemical potentials midway between those of the film's equilibria with its two neighbouring solids. In rev-vdW-DF2's tests of this slab with Cl, CO and an adatom, a finer k-mesh than the energies' moved an energy of adsorption by up to 0.005 eV (0.3%), a wider cell (where the site was the same) by 0.04 eV (2.4%), and more held layers by 0.09 eV (5.5%), where the percentages are of those energies' mean size. Its outer atoms shift off their symmetric places, in patterns that lie within 0.02 eV a cell of one another. The film is taken to be this form of the crystal, though it may grow in another, or be amorphous.", "method": "Plane-wave PAW DFT in our DFT code. rev-vdW-DF2 made the structures and vibrations, from starts that learned potentials proposed, and r²SCAN+rVV10, optB88-vdW and RPBE are single points on those structures. optB88-vdW is close kin to rev-vdW-DF2, so their agreement shows little. RPBE has no dispersion, so it binds large fragments too weakly, to the slab and to each other. A star marks what is adsorbed. Energies are electronic, with no zero-point energy unless they say so. PET-MAD ran with D3 dispersion. The slab is W24Si60, with its lowest 48 atoms held, in a cell of 1.24 nm² by 27.5 Å, with a dipole correction. Its k-mesh is 2×2 shifted for structures and 3×3 for energies, which are extrapolated from a Gaussian smearing of 0.2 eV. Each energy had a search for lower electronic states. rev-vdW-DF2's also tested for a magnet, and the other methods have spin only where it found one. In a bond or a structure the slab's atoms are marked (s) and the layer's (l), and z is from the slab's highest atom under the layer alone. Atoms count as bonded within 1.22 times the sum of their covalent radii plus 0.1 Å, and hollows of different stacking aren't told apart. Wavenumbers are with the slab held still, so by the reduced mass the stretch of a bond to one of its atoms is too low, by up to about half where that atom is much the lighter. The layer is held still too, so the stretch of a heavy atom's bond to one of its light atoms can be several times too low. The layer's copies are spectators, and whatever the equation names is added to them. Every structure has that same count, which stay whole on the slab but are arranged anew, and its energy is taken against the layer alone, as its own search arranged it, which needn't be the lowest way. What is added can squeeze the spectators into the rest of a small cell, which can cost more than on a wide face at this coverage. Only a metal atom that is added, bare or in a complex, may bond to spectators, and not if one of its ligands is their like. Any other bond to one counts as another species, and so as another step. Whether such a layer would form, or last at a process's temperature, isn't tested here. Each reactant and product is at its lowest found, in a cell of its own with the whole layer. But SiH2I2* was sought by landing the free molecule, so a lower form may lie behind a barrier. A path may pass through such a form, and the values still count from the given one.", "the_layer_alone_in_rev-vdW-DF2": {"copies_by_their_bonds": {"O to 2 Si": 12, "O to 2 Si and 1 W": 3, "O to 1 Si and 1 W": 1}, "copies_under_a_slab_atom": 3, "it_rebuilds_the_face": "It moves atoms of the slab by up to about 1.7 Å."}, "search": "The learned potential PET-MAD began 18 scans and 40 guesses with the bonds half made, tried tops in 112 further arrangements of the spectators, and refined the lowest. DFT tried 1 of its lowest paths, and a lower one may exist. Moves between sites, of the spectators too, are taken to be faster than the step.", "known_errors": ["Against 15 barriers of small molecules on Ru, Rh, Ir and NiAl, derived from measurements (three are those of functionals that match molecular beams, one of them RPBE), the mean absolute error was 0.41 eV (46% of the mean size) in rev-vdW-DF2, 0.50 (55%) in r²SCAN+rVV10, 0.35 (39%) in optB88-vdW and 0.16 (18%) in RPBE. On average rev-vdW-DF2 put the 7 from the gas 0.56 eV (77%) too low, the 5 splittings on the surface 0.29 eV (31%) too low and the 3 recombinations 0.28 eV (22%) too high. In rev-vdW-DF2, 29 differences between them of over 0.2 eV (0.87 on average) were 58% off, and 86% had the right sign. So rev-vdW-DF2 missed our pass mark (0.2 eV and 25%, with differences under 50% off and 85% right in sign). RPBE met it. Trends between faces are barely tested. No measured case had a halogen, a precursor or a large ligand, or was on Mo or a silicide.", "That check is of clean faces. Among spectators only two values were checked, water's binding among O on Ru and CO's barrier to burning among O on Rh (with 0.44 of a layer, against the measured 0.5), and the mean absolute error was 0.18 eV (20% of the mean size) in rev-vdW-DF2, 0.33 (37%) in r²SCAN+rVV10, 0.18 (21%) in optB88-vdW and 0.27 (30%) in RPBE. These are too few for a pass.", "A lower arrangement may exist. A fragment that is no step's reactant has seldom had such a start.", "Of 161 random states and tops on covered faces, a search twice as long from another seed found one lower by over 0.1 eV for 29 (18%), by 1.12 eV at most, and only a higher one for 25. It found one for 1 of the 2 that had none.", "In 14 random cases with no spin in the narrower cells, VASP's r²SCAN+rVV10 gave the saddles' heights over their two ends within 0.008 eV of this program's on average (1.0% of their mean size), and 0.04 eV at worst."], "outcome": "The top is a saddle that was converged on DFT's forces, with a negative curvature along its mode. DFT relaxations from its two sides gave the structures before and after it. Those could stop at 0.05 eV/Å, so either may be a shelf and no true minimum.", "top_above_the_reactants_eV": {"covered": {"rev-vdW-DF2": 1.28, "r²SCAN+rVV10": 1.3, "optB88-vdW": 1.35, "RPBE": 1.35, "range": "0.07 eV, 5% of their mean size (0.07 eV without RPBE)"}, "clean": {"rev-vdW-DF2": 0.18, "r²SCAN+rVV10": 0.25, "optB88-vdW": 0.22, "RPBE": 0.28}}, "top_above_the_free_molecule_eV": {"covered": {"rev-vdW-DF2": 0.48, "r²SCAN+rVV10": 0.44, "optB88-vdW": 0.37, "RPBE": 1.67, "range": "1.30 eV, 176% of their mean size (0.11 eV without RPBE)", "signs": "agree"}, "clean": {"rev-vdW-DF2": -0.45, "r²SCAN+rVV10": -0.41, "optB88-vdW": -0.48, "RPBE": 0.46}}, "top_above_the_products_eV": {"covered": {"rev-vdW-DF2": 1.54, "r²SCAN+rVV10": 1.68, "optB88-vdW": 1.56, "RPBE": 1.53, "range": "0.15 eV, 10% of their mean size (0.14 eV without RPBE)"}, "clean": {"rev-vdW-DF2": 1.5, "r²SCAN+rVV10": 1.71, "optB88-vdW": 1.53, "RPBE": 1.55}}, "reaction_energy_eV": {"covered": {"rev-vdW-DF2": -0.26, "r²SCAN+rVV10": -0.38, "optB88-vdW": -0.21, "RPBE": -0.18, "range": "0.20 eV, 78% of their mean size (0.17 eV without RPBE)", "signs": "agree"}, "clean": {"rev-vdW-DF2": -1.31, "r²SCAN+rVV10": -1.46, "optB88-vdW": -1.31, "RPBE": -1.27}}, "rise_of_the_top_from_the_clean_face_eV": {"rev-vdW-DF2": 0.92, "r²SCAN+rVV10": 0.86, "optB88-vdW": 0.85, "RPBE": 1.21, "range": "0.36 eV, 38% of their mean size (0.07 eV without RPBE)", "signs": "agree"}, "rates": {"about": "By transition-state theory, at kT/h over the highest in free energy of the top and the two sides, with no tunnelling, diffusion or count of equivalent paths. Where two fragments meet, a constant is per site, and is to be multiplied by both coverages. The adsorbate's atoms vibrate harmonically on a rigid slab, with imaginary modes and those under 50 cm⁻¹ raised to that, which understates the entropy of what is loosely bound. They leave out the layer's own vibrations and the entropy of its arrangements.", "°C": [200, 300, 400], "forward": {"rev-vdW-DF2_zero_point_change_to_the_top_eV": -0.07, "rev-vdW-DF2_prefactor_over_the_top_at_300_°C_per_s": "2.7e+12", "log10_rate_constant_per_s": {"rev-vdW-DF2": [-0.5, 1.8, 3.4], "r²SCAN+rVV10": [-0.7, 1.6, 3.3], "optB88-vdW": [-1.2, 1.2, 2.9], "RPBE": [-1.2, 1.2, 2.9], "range": [0.7, 0.6, 0.5], "range_without_RPBE": [0.7, 0.6, 0.5]}}, "backward": {"rev-vdW-DF2_zero_point_change_to_the_top_eV": -0.03, "rev-vdW-DF2_prefactor_over_the_top_at_300_°C_per_s": "1.1e+13", "log10_rate_constant_per_s": {"rev-vdW-DF2": [-3.2, -0.3, 1.7], "r²SCAN+rVV10": [-4.6, -1.5, 0.7], "optB88-vdW": [-3.3, -0.4, 1.6], "RPBE": [-3.0, -0.2, 1.8], "range": [1.6, 1.3, 1.1], "range_without_RPBE": [1.4, 1.2, 1.0]}}, "from_the_gas": {"about": "Of an ideal gas that is trapped at every collision, and then either leaves or takes this step, on 15 sites a nm². It assumes a free way to where the path begins, which may be a ready hole in the layer, so the real chance may be orders of magnitude lower.", "collisions_per_site_and_s_at_10_Pa": [4800.0, 4400.0, 4000.0], "log10_chance_per_collision_if_the_way_in_is_free": {"rev-vdW-DF2": [-9.6, -8.6, -7.8], "r²SCAN+rVV10": [-9.2, -8.3, -7.6], "optB88-vdW": [-8.5, -7.7, -7.1], "RPBE": [-22.3, -19.1, -16.8], "range": [13.8, 11.4, 9.7], "range_without_RPBE": [1.1, 0.9, 0.7]}}}, "in_rev-vdW-DF2": {"apart": {"SiH2I2*": "I to 1 Si", "H*": "H to 1 W", "SiHI2*": "I to 1 Si; Si to 1 Si"}, "along_the_path": {"before": {"eV_against_the_top_on_the_structures_mesh": -1.1, "parting_Si2–H4_Å": 1.54, "bonded": "H to 1 Si"}, "top": {"eV_against_the_top_on_the_structures_mesh": 0.0, "parting_Si2–H4_Å": 2.14, "bonded": "I to 1 Si; Si to 1 Si; H to 1 Si"}, "after": {"eV_against_the_top_on_the_structures_mesh": -1.24, "parting_Si2–H4_Å": 3.3, "bonded": "Si to 1 Si; H to 1 Si and 1 W"}}, "at_the_top": {"bonds_to_the_slab_Å": {"I1–Si(s)": [2.8], "Si2–Si(s)": [2.67], "H4–Si(s)": [1.59]}, "own_bonds_Å": {"I1–Si2": 2.56, "Si2–H3": 1.5, "Si2–I5": 2.44}, "bader_charge_e": -0.33, "bader_charges_e": {"I1": -0.33, "Si2": 1.46, "H3": -0.59, "H4": -0.45, "I5": -0.42}, "work_function_eV": {"the_layer_alone": 5.9, "with_it": 5.43}, "wavenumbers_cm-1": "1032i 20 33 44 59 80 95 178 310 376 651 676 762 1706 2091", "to_the_nearest_spectators_Å": ["H4–O(l) 2.24", "Si2–O(l) 2.83", "H4–O(l) 2.95"], "structure_Å": "I1 0.00 0.00 2.52; Si2 2.52 -0.23 2.18; H3 2.97 1.11 2.68; H4 2.71 -1.10 0.24; I5 3.37 -1.88 3.77; Si(s) -1.00 -0.14 -0.09; Si(s) 3.39 0.23 -0.30; O(l) 1.42 -2.89 0.61; O(l) 4.77 0.49 0.61; O(l) 5.49 -1.69 -0.52"}}, "notes": ["SiH2I2* is bound differently on the clean face (no bond to the slab), so the two faces' values are of unlike states.", "The two faces' tops are bound in unlike ways, so their difference includes a change of path.", "In RPBE the reactant lies above the free molecule at this structure, so barriers and rates from that state mean little there."], "doubts": ["Some of these results are doubtful; see the notes after them."], "notes_on_the_results": {"doubts": ["SiH2I2*, with the layer, moves an atom of the slab by about 1.68 Å, so it doesn't simply lie on the face as that was cut.", "On PET-MAD 12 of 112 starts of SiH2I2* broke up, so it may split where it reaches the slab, as most of those starts put it in a ready hole in the layer. Its state is only the lowest that stayed whole.", "H*, with the layer, moves an atom of the slab by about 1.67 Å, so it doesn't simply lie on the face as that was cut.", "SiHI2*, with the layer, moves an atom of the slab by about 1.69 Å, so it doesn't simply lie on the face as that was cut.", "In rev-vdW-DF2 2 of 5 starts of SiHI2* on the clean face didn't stay as they were. The lowest of those became SiI2* + H*, 0.41 eV below the given state, which may be short-lived.", "The top, with the layer, moves an atom of the slab by about 1.69 Å, so it doesn't simply lie on the face as that was cut."]}, "run_times": ["a search for a fragment's layers with the learned potential PET-MAD (113 atoms): 4,256 s on 16 vCPUs (AMD EPYC).", "anneals by molecular dynamics, and relaxations with a learned potential, and not DFT (100 atoms): 118 s on one shared H100.", "relaxations with a learned potential, and not DFT (100 atoms): 2 s on one shared H100.", "rev-vdW-DF2 relaxation of a slab in our DFT code, 3 runs (100 atoms): 112 to 171 s each on 16 vCPUs (AMD EPYC, Intel Xeon).", "rev-vdW-DF2 single point on a slab in our DFT code, with a search for lower electronic states, 4 runs (100 to 105 atoms): 39 to 409 s each on 16 vCPUs (AMD EPYC, Intel Xeon).", "a search for a fragment's poses with the learned potential PET-MAD (89 atoms): 413 s on 16 vCPUs (AMD EPYC).", "a search for a step's saddles with the learned potential PET-MAD, 2 runs (89 to 105 atoms): 2,297 to 2,688 s each on 16 vCPUs (AMD EPYC, Intel Xeon).", "a search for a fragment's poses among spectators with the learned potential PET-MAD (105 atoms): 1,073 s on 16 vCPUs (Intel Xeon).", "rev-vdW-DF2 search for a saddle and its ends in our DFT code, with the learned potential PET-MAD choosing the steps (105 atoms): 819 s on 16 vCPUs (Intel Xeon).", "r²SCAN+rVV10 single point on a slab in our DFT code, with a search for lower electronic states, 2 runs (100 to 105 atoms): 160 to 163 s each on 16 vCPUs (AMD EPYC).", "optB88-vdW single point on a slab in our DFT code, with a search for lower electronic states, 2 runs (100 to 105 atoms): 50 to 80 s each on 16 vCPUs (AMD EPYC, Intel Xeon).", "RPBE single point on a slab in our DFT code, with a search for lower electronic states, 2 runs (100 to 105 atoms): 59 to 95 s each on 16 vCPUs (Intel Xeon).", "rev-vdW-DF2 force constants of an adsorbate by finite differences in our DFT code (105 atoms): 929 s on 16 vCPUs (Intel Xeon)."]}